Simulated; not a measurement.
{"formula": "SrAl2S4", "space_group": "I422", "property": "elastic stiffness", "method": {"name": "r²SCAN, from the stresses under strains of about 1% with the atoms relaxed, at 0 K", "program": "dft", "known_error": "In our tests of r²SCAN on semiconductors and insulators without moments, the bulk modulus was typically 6% from the measured one (167 crystals), and the shear modulus 4%, mostly too high (57)."}, "notes": ["The constants are the independent ones, in Voigt's notation, with x along a and y in the plane of a and b.", "The first three moduli are a polycrystal's, as Hill's means of Reuss's and Voigt's bounds, and they give the sound speeds and the Debye temperature. The hydrostatic bulk modulus is a single crystal's, in the limit of zero pressure. The minimum conductivity is Cahill's estimate of what vibrations alone would carry in the same solid fully disordered, at high temperature, and isn't the crystal's.", "An elastically stable crystal can still have unstable vibrations.", "The remaining notes are on the crystal's structure and ground state.", "The gap in r²SCAN is typically 20 to 30% too narrow, by our tests."], "caution": "The crystal's structure or ground state is in some doubt; see the notes after the results.", "values": {"bulk_modulus_GPa": 39.9, "shear_modulus_GPa": 25.4, "young_modulus_GPa": 62.8, "poisson_ratio": 0.24, "elastically_stable": true, "elastic_constants_GPa": {"C11": 59.8, "C12": 23.8, "C13": 19.7, "C33": 130, "C44": 26.0, "C66": 19.5}, "density_g_per_cm3": 2.71, "hydrostatic_bulk_modulus_GPa": 38.1, "bulk_modulus_bounds_GPa": [38.1, 41.8], "shear_modulus_bounds_GPa": [24.0, 26.7], "universal_anisotropy_index": 0.67, "bulk_over_shear_modulus": 1.57, "young_moduli_along_x_y_z_GPa": [49.2, 49.2, 121], "linear_compressibilities_along_x_y_z_per_TPa": [10.9, 10.9, 4.37], "longitudinal_sound_speed_km_per_s": 5.22, "transverse_sound_speed_km_per_s": 3.06, "mean_sound_speed_km_per_s": 3.39, "debye_temperature_K": 352, "minimum_lattice_thermal_conductivity_W_per_m_K": 0.77}, "structure": {"cell": {"a": 7.494, "c": 5.894}, "sites": [["Sr", "2a", 0, 0, 0], ["Al", "4c", 0, 0.5, 0], ["S", "8j", 0.1615, 0.6615, 0.25]], "relaxed_in": "r²SCAN", "starting_structure": "a calculated one from the Alexandria database"}, "ground_state": {"method": "r²SCAN", "program": "dft", "energy_above_hull_meV_per_atom": 27, "magnetic_order": "none"}, "notes_on_the_results": {"notes": ["The remaining notes are on the crystal's structure and ground state.", "The crystal lies 27 meV per atom above another structure of this formula, one from the Materials Project in space group Fddd."]}, "run_times": {"this_property": ["r²SCAN relaxation in a fixed cell for the elastic constants, 2 runs (7 atoms, 5×5×5 k-mesh, 5 steps): 12 to 13 s each on 16 vCPUs (Intel Xeon).", "r²SCAN relaxation in a fixed cell for the elastic constants, 3 runs (7 atoms, 5×5×5 k-mesh): from 5 s (1 step) to 11 s (4 steps) on 4 vCPUs (AMD EPYC), summing to 25 s.", "Together these used 8.3 vCPU-minutes."]}}